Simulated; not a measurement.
{"formula": "Sr2MnTiO6", "space_group": "Pm-3m", "property": "magnetic ground state among collinear orders", "method": {"name": "r²SCAN+U (U = 1.7 eV on Mn and 1.4 eV on Ti)", "program": "dft", "known_error": "On oxides and halides with a U in our tests, it told rightly whether a magnet has a net moment or is an antiferromagnet in 158 of 184, missed measured ordered moments by 0.3 μB on average, and gave an order to 10 of 11 that really have none. Its competing phases and elements may have used any of our builds. Put on one zero, their energies agreed within 0.13 meV per atom in nine of ten, but about one magnetic run in fifty ended in another state."}, "notes": ["The moments are spins alone, and a site's is that within a sphere whose radius is about 0.4 of its atom's shortest bond.", "A label such as Mn1 counts that element's sites, in the structure's order.", "In our tests on oxides, the gap in r²SCAN with a U missed measured ones by 0.5 eV on average, and was about as often too wide as too narrow."], "caution": "Some of these results are doubtful; see the notes after them.", "values": {"magnetic_order": "ferrimagnetic", "kind_of_order_is_decided_in_this_method": true, "net_moment_μB_per_formula_unit": 1.5, "magnetisation_T": 0.15, "site_moments_μB": {"Mn1": -2.56, "Mn2": 2.54}, "list_of_orders": [{"order": "the ground state's order (spins opposed in all of the Mn1–Mn2 pairs at 3.86 Å)", "energy_meV_per_magnetic_atom": -37}, {"order": "spins opposed in 2/3 of the Mn1–Mn2 pairs at 3.86 Å", "energy_meV_per_magnetic_atom": -30}, {"order": "spins opposed in half of the Mn1–Mn2 pairs at 3.86 Å", "energy_meV_per_magnetic_atom": -27}, {"order": "spins opposed in 1/3 of the Mn1–Mn2 pairs at 3.86 Å", "energy_meV_per_magnetic_atom": -18.4}, {"order": "parallel spins", "energy_meV_per_magnetic_atom": 0}]}, "structure": {"cell": {"a": 7.71}, "sites": [["Sr", "8g", 0.247, 0.247, 0.247], ["Mn", "1a", 0, 0, 0], ["Mn", "3d", 0.5, 0, 0], ["Ti", "1b", 0.5, 0.5, 0.5], ["Ti", "3c", 0, 0.5, 0.5], ["O", "6e", 0.2489, 0, 0], ["O", "6f", 0.2489, 0.5, 0.5], ["O", "12h", 0.2455, 0.5, 0]], "relaxed_in": "r²SCAN+U (U = 1.7 eV on Mn and 1.4 eV on Ti)", "starting_structure": "a calculated one from the Materials Project"}, "ground_state": {"method": "r²SCAN+U", "program": "dft", "energy_above_hull_meV_per_atom": 16}, "notes_on_the_results": {"notes": ["By their coarse meshes of k-points, the list's energies can be several meV off.", "The crystal lies 16 meV per atom above another structure of this formula, one from the Materials Project in space group Fm-3m.", "Spins are opposed in all of the Mn1–Mn2 pairs at 3.85 Å and in none of the Mn2–Mn2 pairs at 5.45 Å. The pairs that O bridges at over 140° are Mn–O–Mn at 3.85 Å (180°), all opposed.", "This is the lowest state found from 11 collinear starts. The list's distances and energies, per Mn, are from rougher runs with fewer k-points, on the structure relaxed from parallel spins. With the two compared states relaxed and with the full k-points, this state lies 37 meV per Mn below parallel spins. The list leaves out the state without moments, which lies at +2839. In the list, the states at −18.4 and 0 are metals."]}}